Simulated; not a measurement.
{"step": "MoBr4* + Si* → MoBr3* + SiBr*", "face": "Mo₃Si(110)", "about": "Part of a network of reactions for the thermal atomic layer deposition of Mo3Si on itself. The slab was cut from the crystal at rev-vdW-DF2's lattice (a = 4.891 Å), and is 6.7 Å thick, with its lowest 44% of atoms held and Si outermost. In rev-vdW-DF2 it had the lowest surface energy of 15 endings of 5 low-index faces that aren't polar, each in its smallest cell, at chemical potentials midway between those of the film's equilibria with its two neighbouring solids. In rev-vdW-DF2's tests of this slab with Cl, CO and an adatom, a finer k-mesh than the energies' moved an energy of adsorption by up to 0.008 eV (0.5%), a wider cell (where the site was the same) by 0.005 eV (0.3%), and more held layers by 0.05 eV (3.1%), where the percentages are of those energies' mean size.", "method": "Plane-wave PAW DFT in our DFT code. rev-vdW-DF2 made the structures and vibrations, from starts that learned potentials proposed, and r²SCAN+rVV10, optB88-vdW and RPBE are single points on those structures. optB88-vdW is close kin to rev-vdW-DF2, so their agreement shows little, and RPBE has no dispersion, so it binds large fragments too weakly. A star marks what is adsorbed. Each fragment is alone in its cell on a clean face, where a film that grows is crowded and rough. Energies are electronic, with no zero-point energy unless they say so. The slab is Mo48Si24, with its lowest 32 atoms held, in a cell of 1.35 nm² by 22.5 Å, with a dipole correction. Its k-mesh is 2×2 shifted for structures and 3×3 shifted for energies, which are extrapolated from a Gaussian smearing of 0.2 eV. Each energy had a search for lower electronic states. rev-vdW-DF2's also tested for a magnet, and the other methods have spin only where it found one. Wavenumbers are with the slab held still, so by the reduced mass the stretch of a bond to one of its atoms is too low, by up to about half where that atom is much the lighter. Reactants and products are each at their lowest found, and apart, from runs that aren't among those timed here. For a metal complex that any cycle doses, a whole silane, H2, O2, O3 and N2O, that is only among the forms in which it lands from the gas. Atoms count as bonded within 1.22 times the sum of their covalent radii plus 0.1 Å, and hollows of different stacking aren't told apart.", "search": "The learned potential PET-MAD began 18 scans and 40 guesses with the bonds half made, and refined the lowest, which it also tried at 24 other places. Another learned potential climbed from 32 copies of the lowest tops. DFT tried 4 of the lowest paths, and a lower one may exist. Moves between sites and conformers are taken to be faster than the step. One calculator jumped between all these structures, which is the likely cause of any warning on its trajectory's energy.", "known_errors": ["Against 15 barriers of small molecules on Ru, Rh, Ir and NiAl, derived from measurements (three are those of functionals that match molecular beams, one of them RPBE), the mean absolute error was 0.41 eV (46% of the mean size) in rev-vdW-DF2, 0.50 (55%) in r²SCAN+rVV10, 0.35 (39%) in optB88-vdW and 0.16 (18%) in RPBE. On average rev-vdW-DF2 put the 7 from the gas 0.56 eV (77%) too low, the 5 splittings on the surface 0.29 eV (31%) too low and the 3 recombinations 0.28 eV (22%) too high. In rev-vdW-DF2, 29 differences between them of over 0.2 eV (0.87 on average) were 58% off, and 86% had the right sign. So rev-vdW-DF2 missed our pass mark (0.2 eV and 25%, with differences under 50% off and 85% right in sign). RPBE met it. Trends between faces are barely tested. No measured case had a halogen, a precursor or a large ligand, or was on Mo or a silicide.", "In all 26 whole reactions that were checked against tabulated enthalpies (of metal halides, carbonyls and RuO₄), all four methods put the way from the gaseous precursor to the film too far uphill, by a mean 1.6 to 1.9 eV a molecule (47% to 57% of the mean size). Their spread doesn't show this error, and how it's shared among the steps is unknown.", "A random 162 steps were searched again on PET-MAD alone, about three times as hard and from another seed. In rev-vdW-DF2 its top was over 0.1 eV lower (about 14% of a typical barrier) in 24, and that much higher in 11. Only 10 of the lower ones were converged saddles that lead to the products, and those were at most 0.5 eV lower.", "As a test of the program alone, VASP made r²SCAN+rVV10 single points on the same structures for 1099 steps of smaller fragments without spin. Its barriers differed from our DFT code's by a mean 0.004 eV (0.6% of their mean size), and by at most 0.03."], "outcome": "The top is a saddle that was converged on DFT's forces, with a negative curvature along its mode. DFT relaxations from its two sides gave the structures before and after it. Those could stop at 0.05 eV/Å, so either may be a shelf and no true minimum.", "top_above_the_reactants_eV": {"rev-vdW-DF2": 0.48, "r²SCAN+rVV10": 0.53, "optB88-vdW": 0.45, "RPBE": 0.42, "range": "0.11 eV, 23% of their mean size (0.08 eV without RPBE)"}, "reaction_energy_eV": {"rev-vdW-DF2": -0.31, "r²SCAN+rVV10": -0.37, "optB88-vdW": -0.32, "RPBE": -0.51, "range": "0.20 eV, 53% of their mean size (0.06 eV without RPBE)", "signs": "agree"}, "rates": {"about": "By transition-state theory, at kT/h over the highest in free energy of the top and the two sides, with no tunnelling, diffusion or count of equivalent paths. Where two fragments meet, a constant is per site, and is to be multiplied by both coverages. The adsorbate's atoms vibrate harmonically on a rigid slab, with imaginary modes and those under 50 cm⁻¹ raised to that, which understates the entropy of what is loosely bound.", "°C": [200, 300, 400], "forward": {"rev-vdW-DF2_zero_point_change_to_the_top_eV": -0.01, "rev-vdW-DF2_prefactor_over_the_top_at_300_°C_per_s": "4.3e+12", "log10_rate_constant_per_s": {"rev-vdW-DF2": [7.6, 8.5, 9.1], "r²SCAN+rVV10": [7.1, 8.1, 8.8], "optB88-vdW": [7.9, 8.8, 9.4], "RPBE": [8.2, 9.0, 9.6], "range": [1.1, 0.9, 0.8], "range_without_RPBE": [0.8, 0.7, 0.6]}}, "backward": {"rev-vdW-DF2_zero_point_change_to_the_top_eV": -0.01, "rev-vdW-DF2_prefactor_over_the_top_at_300_°C_per_s": "1.5e+12", "log10_rate_constant_per_s": {"rev-vdW-DF2": [3.8, 5.3, 6.3], "r²SCAN+rVV10": [2.7, 4.4, 5.6], "optB88-vdW": [4.1, 5.5, 6.5], "RPBE": [2.4, 4.1, 5.3], "range": [1.7, 1.4, 1.2], "range_without_RPBE": [1.4, 1.1, 0.9]}}}, "in_rev-vdW-DF2": {"apart": {"MoBr4*": "Mo to 3 Mo and 1 Si; Br to 1 Mo (×2); Br to 1 Si (×2)", "Si*": "Si to 3 Mo and 1 Si", "MoBr3*": "Mo to 4 Mo and 2 Si; Br to 1 Mo (×2); Br to 1 Mo and 1 Si", "SiBr*": "Si to 2 Mo and 2 Si"}, "along_the_path": {"before": {"eV_against_the_top_on_the_structures_mesh": -0.47, "parting_Mo1–Br5_Å": 2.66, "forming_Br5–Si6_Å": 3.82, "bonded": "Mo to 2 Mo and 1 Si; Br to 1 Mo (×2); Br to 1 Si (×2); Si to 3 Mo and 2 Si"}, "top": {"eV_against_the_top_on_the_structures_mesh": 0.0, "parting_Mo1–Br5_Å": 3.81, "forming_Br5–Si6_Å": 2.8, "bonded": "Mo to 3 Mo and 1 Si; Br to 1 Mo (×2); Br to 1 Si; Si to 3 Mo and 2 Si"}, "after": {"eV_against_the_top_on_the_structures_mesh": -0.05, "parting_Mo1–Br5_Å": 4.66, "forming_Br5–Si6_Å": 2.34, "bonded": "Mo to 3 Mo and 1 Si; Br to 1 Mo (×2); Si to 3 Mo and 2 Si"}}, "at_the_top": {"bonds_to_the_slab_Å": {"Mo1–Mo(s)": [2.42, 3.28, 3.37], "Mo1–Si(s)": [2.46], "Br2–Mo(s)": [2.69], "Br4–Mo(s)": [2.77], "Br5–Si(s)": [2.45], "Si6–Si(s)": [2.39, 2.84], "Si6–Mo(s)": [2.51, 2.81, 2.86]}, "own_bonds_Å": {"Mo1–Br2": 2.62, "Mo1–Br3": 2.48, "Mo1–Br4": 2.51, "Br5–Si6": 2.8}, "bader_charge_e": -0.96, "bader_charges_e": {"Mo1": 0.84, "Br2": -0.44, "Br3": -0.44, "Br4": -0.43, "Br5": -0.54, "Si6": 0.05}, "work_function_eV": {"clean": 4.7, "with_it": 5.21}, "d_band_centre_of_the_bonded_atoms_when_clean_eV": -0.32, "largest_move_of_a_slab_atom_Å": 0.19, "wavenumbers_cm-1": "7 30 45 56 60 69 89 99 105 110 138 155 158 187 219 227 264 295", "structure_Å": "Mo1 0.00 0.00 1.64; Br2 1.05 -2.34 2.15; Br3 1.69 0.76 3.29; Br4 -2.35 0.51 2.33; Br5 -0.36 3.72 2.35; Si6 -2.19 5.29 0.92; Mo(s) 1.43 -2.18 -0.50; Mo(s) -2.46 0.66 -0.43; Mo(s) 0.60 0.86 -0.55; Si(s) -1.03 -1.47 -0.04; Si(s) -0.90 2.88 0.12; Mo(s) -2.96 6.41 -1.59; Mo(s) -0.95 4.99 -1.57; Mo(s) -3.37 3.67 -0.58; Si(s) -0.93 7.14 0.10"}}, "doubts": ["Some of these results are doubtful; see the notes after them."], "notes_on_the_results": {"doubts": ["On a rigid slab the saddle has no imaginary mode, so its lowest one is left out of the rates."]}, "run_times": ["a search for a fragment's poses with the learned potential PET-MAD (77 atoms): 1,375 s on 16 vCPUs (AMD EPYC).", "a search for a step's saddles with the learned potential PET-MAD (78 atoms): 2,191 s on 16 vCPUs (AMD EPYC).", "rev-vdW-DF2 search for a saddle and its ends in our DFT code, with the learned potential PET-MAD choosing the steps, 2 runs (78 atoms): 681 to 1,073 s each on 16 vCPUs (AMD EPYC).", "rev-vdW-DF2 relaxation of a slab in our DFT code (72 atoms): 31 s on 16 vCPUs (AMD EPYC).", "rev-vdW-DF2 single point on a slab in our DFT code, with a search for lower electronic states, 3 runs (72 to 78 atoms): 19 to 385 s each on 16 vCPUs (AMD EPYC).", "r²SCAN+rVV10 single point on a slab in our DFT code, with a search for lower electronic states, 2 runs (72 to 78 atoms): 95 to 251 s each on 16 vCPUs (AMD EPYC).", "optB88-vdW single point on a slab in our DFT code, with a search for lower electronic states, 2 runs (72 to 78 atoms): 30 to 80 s each on 16 vCPUs (AMD EPYC, Intel Xeon).", "RPBE single point on a slab in our DFT code, with a search for lower electronic states, 2 runs (72 to 78 atoms): 39 to 56 s each on 16 vCPUs (AMD EPYC).", "searches for saddles and their ends with a learned potential, and not DFT (78 atoms): 8 s on one shared H100.", "rev-vdW-DF2 force constants of an adsorbate by finite differences in our DFT code (78 atoms): 528 s on 16 vCPUs (AMD EPYC)."]}